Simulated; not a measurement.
{"material": "amorphous Sr₀.₈Dy₀.₂O₁.₁ on GaN", "family": "amorphous insulators on GaN and silicon carbide", "design": {"channel": "GaN", "host": "Sr", "guest": "Dy", "share": 0.2, "nitrogen": 0}, "what": "one cell of amorphous Sr₀.₈Dy₀.₂O₁.₁", "formula": "Dy10Sr40O55", "method": "Quenched from the melt with the learned potential PET-MAD, which also gave the vibrations, and relaxed with its cell in r²SCAN (our DFT code). The gap with vibrations is from one snapshot, so its difference from the gap at rest is noisy. A gap is at Γ. It passes over one filled level for every 20 anions, and up to as many empty ones that are spread over fewer than ten atoms. Our DFT code is version 0.2.0, and VASP is version 6.6.1, in our patched build r10. PET-MAD gives forces in two ways, as the gradient of its energy and by a quicker direct prediction, which needn't agree with it. This cell was quenched with the gradient, and the glasses in the method's own check against measurements with the direct forces. The optical permittivity is from r²SCAN in VASP.", "check_against_measurements": {"summary": "Barriers for holes were compared with 18 photoemission values from three groups, mostly of simple oxides on GaN. A change of insulator within one group's values was 0.63 eV off, against 1.03 eV for predicting no change, but among the metal oxides alone it was hardly better than predicting no change. Barriers for electrons failed the same check (1.6 eV off, no better than no change), and oxynitrides, the interface's own dipole and the other properties are unchecked.", "properties": {"barrier for holes": {"bar": "missed, with an error in a change of 0.63 eV, where 0.5 was allowed and predicting no change gives 1.03", "least_change_taken_as_resolved": "0.65 eV"}}, "failed": {"barrier for electrons": "an error in a change of 1.63 eV, against a bar of 0.50 and 1.60 for predicting no change"}}, "known_limit": "Against 12 measured cases on GaN and SiC, ten of this method's conduction edges were within about 0.8 eV, as often high as low. MgO's was about 3 eV too low, and that of an oxide of Al and Ti 1.5 eV too high. So a change in the barrier for electrons between insulators was no better than predicting none. Where our DFT code holds a lanthanide's 4f shell in the core, it uses pslibrary's PAW files with an added f projector. That projector was set by agreement with VASP, so a repeat in VASP isn't wholly independent.", "caveats": ["The learned potential treated Dy as Y. DFT has Dy with its 4f shell in the core, so the edges leave out any 4f levels.", "By our own rule, a cell is partly crystallised if its cations' strongest Bragg peak is over half a perfect crystal's. Glassy ones have 0.15 to 0.4 of it, and some lie between.", "The hybrid's gaps of these glasses can miss those of real films by about 2 eV either way. Silica's is 9.9 eV against a measured 8.9 (Afanas'ev and Stesmans, 2000), and MgO's barriers on GaN are 2.3 eV for holes and 0.1 for electrons, against a measured 1.2 and 2.8 (Supardan and colleagues, 2019)."], "quench_ps": 13.8, "partly_crystallised": false, "density_g_cm3": 5.004, "optical_permittivity_zz": 3.347, "gap_ev": {"r2scan": 2.445, "hse06": 3.347, "dielectric_dependent_pbe0": 4.455, "dielectric_dependent_pbe0_with_vibrations": 4.334}, "cations": {"Dy": {"anions_around": 5.1, "median_bond_angstrom": 2.251}, "Sr": {"anions_around": 5.325, "median_bond_angstrom": 2.529}}, "largest_force_left_ev_angstrom": 0.018, "structure_from_learned_potential": {"lattice_angstrom": [[12.725, 0.0, 0.0], [0.0, 12.725, 0.0], [0.0, 0.0, 12.725]], "sites_fractional": [["Dy", 0.0178, 0.3756, 0.9523], ["O", 0.759, 0.3939, 0.5744], ["O", 0.2516, 0.7551, 0.1132], ["Dy", 0.4943, 0.22, 0.0494], ["Sr", 0.2432, 0.9238, 0.7403], ["O", 0.3271, 0.891, 0.9155], ["O", 0.3726, 0.2048, 0.4542], ["Sr", 0.0246, 0.1367, 0.741], ["O", 0.295, 0.532, 0.2578], ["O", 0.1338, 0.4101, 0.0748], ["O", 0.1949, 0.1058, 0.6666], ["O", 0.661, 0.2254, 0.0998], ["O", 0.3811, 0.1368, 0.9464], ["O", 0.9947, 0.7964, 0.583], ["Sr", 0.3365, 0.1809, 0.7609], ["Dy", 0.3535, 0.6591, 0.7256], ["Sr", 0.7216, 0.9905, 0.4997], ["Sr", 0.0084, 0.0268, 0.9871], ["Dy", 0.5106, 0.8646, 0.6476], ["Sr", 0.3303, 0.9833, 0.0934], ["O", 0.3713, 0.5766, 0.8956], ["Dy", 0.65, 0.3215, 0.6814], ["Sr", 0.2524, 0.5744, 0.4653], ["Sr", 0.4863, 0.989, 0.8786], ["Sr", 0.9281, 0.8879, 0.7307], ["Sr", 0.1877, 0.177, 0.4873], ["O", 0.5228, 0.3837, 0.4135], ["Sr", 0.2323, 0.3571, 0.271], ["O", 0.078, 0.9299, 0.8361], ["O", 0.2292, 0.379, 0.4767], ["O", 0.8518, 0.7243, 0.8186], ["O", 0.013, 0.5324, 0.3046], ["Sr", 0.0303, 0.1008, 0.2597], ["Sr", 0.024, 0.693, 0.4232], ["O", 0.1983, 0.6907, 0.791], ["Sr", 0.438, 0.4218, 0.8171], ["O", 0.8704, 0.379, 0.0263], ["O", 0.9892, 0.8425, 0.3139], ["O", 0.5079, 0.3754, 0.9852], ["Sr", 0.7545, 0.1743, 0.2639], ["Dy", 0.8818, 0.6724, 0.9766], ["O", 0.069, 0.2708, 0.3151], ["Dy", 0.5282, 0.9566, 0.3063], ["Sr", 0.8508, 0.2136, 0.5125], ["Sr", 0.1315, 0.6005, 0.1737], ["Sr", 0.1621, 0.8779, 0.2514], ["O", 0.608, 0.0982, 0.3703], ["Sr", 0.886, 0.3996, 0.7131], ["O", 0.2529, 0.3449, 0.8397], ["O", 0.2122, 0.7382, 0.3813], ["Sr", 0.3684, 0.71, 0.2519], ["Sr", 0.1592, 0.7984, 0.9498], ["Sr", 0.8469, 0.9048, 0.225], ["Sr", 0.9449, 0.3849, 0.2112], ["O", 0.4741, 0.2882, 0.6648], ["O", 0.4314, 0.0074, 0.7002], ["O", 0.005, 0.2925, 0.6114], ["O", 0.495, 0.0665, 0.162], ["O", 0.6548, 0.8675, 0.23], ["O", 0.5255, 0.9196, 0.4836], ["O", 0.8658, 0.0277, 0.8569], ["O", 0.6375, 0.4568, 0.7888], ["O", 0.0344, 0.2104, 0.9287], ["O", 0.86, 0.0553, 0.3784], ["O", 0.506, 0.6531, 0.1298], ["O", 0.818, 0.807, 0.0573], ["O", 0.0316, 0.4725, 0.8084], ["Sr", 0.025, 0.4071, 0.4491], ["Sr", 0.1632, 0.4063, 0.6725], ["O", 0.371, 0.2897, 0.1532], ["Sr", 0.2979, 0.8914, 0.4606], ["Sr", 0.5037, 0.1133, 0.5505], ["Sr", 0.9928, 0.9524, 0.4771], ["O", 0.7777, 0.2591, 0.7867], ["Sr", 0.6676, 0.6374, 0.7989], ["Sr", 0.4244, 0.7389, 0.9701], ["O", 0.8634, 0.0732, 0.1281], ["O", 0.1485, 0.0301, 0.1194], ["O", 0.6758, 0.9237, 0.6983], ["O", 0.6795, 0.1614, 0.602], ["O", 0.0466, 0.6425, 0.0032], ["O", 0.0836, 0.552, 0.5607], ["O", 0.7183, 0.6123, 0.9897], ["Dy", 0.3997, 0.3644, 0.525], ["Sr", 0.6596, 0.0177, 0.086], ["O", 0.3512, 0.511, 0.633], ["O", 0.1507, 0.0138, 0.3989], ["Sr", 0.2271, 0.2407, 0.0069], ["O", 0.3691, 0.901, 0.2824], ["Sr", 0.4116, 0.4864, 0.1011], ["O", 0.3477, 0.795, 0.6193], ["Sr", 0.191, 0.5367, 0.9114], ["Sr", 0.4819, 0.2272, 0.3038], ["Sr", 0.811, 0.1899, 0.9738], ["Dy", 0.6499, 0.7392, 0.1048], ["O", 0.5099, 0.7326, 0.7662], ["O", 0.6541, 0.0717, 0.9037], ["O", 0.5853, 0.8502, 0.9955], ["O", 0.821, 0.3293, 0.3445], ["Dy", 0.7456, 0.0852, 0.7458], ["Sr", 0.7385, 0.8822, 0.8875], ["O", 0.8839, 0.0491, 0.6246], ["Sr", 0.6963, 0.4438, 0.4119], ["Sr", 0.6874, 0.4218, 0.9772], ["Sr", 0.0339, 0.6573, 0.7063]]}, "structure_after_r2scan": {"lattice_angstrom": [[12.638, -0.164, -0.101], [-0.164, 12.754, -0.168], [-0.101, -0.168, 12.377]], "sites_fractional": [["Dy", 0.0392, 0.3965, 0.9641], ["O", 0.7187, 0.4316, 0.6373], ["O", 0.2789, 0.692, 0.0872], ["Dy", 0.5351, 0.2116, 0.0178], ["Sr", 0.2131, 0.8967, 0.7127], ["O", 0.3352, 0.9025, 0.9459], ["O", 0.3748, 0.1965, 0.4592], ["Sr", 0.0402, 0.1555, 0.7428], ["O", 0.2953, 0.5366, 0.2787], ["O", 0.1772, 0.4366, 0.0667], ["O", 0.1774, 0.0776, 0.6351], ["O", 0.6778, 0.2902, 0.1101], ["O", 0.3936, 0.1419, 0.9301], ["O", 0.0483, 0.8164, 0.6089], ["Sr", 0.3297, 0.1524, 0.7387], ["Dy", 0.3721, 0.6498, 0.7208], ["Sr", 0.7222, 0.9872, 0.4901], ["Sr", 0.983, 0.043, 0.9822], ["Dy", 0.5104, 0.8489, 0.6205], ["Sr", 0.3242, 0.0308, 0.1058], ["O", 0.3883, 0.5725, 0.8841], ["Dy", 0.6491, 0.2957, 0.7171], ["Sr", 0.2633, 0.5841, 0.4691], ["Sr", 0.4815, 0.9851, 0.8713], ["Sr", 0.9292, 0.881, 0.7442], ["Sr", 0.1915, 0.178, 0.4742], ["O", 0.5151, 0.384, 0.4096], ["Sr", 0.2195, 0.3584, 0.2654], ["O", 0.0758, 0.9499, 0.8389], ["O", 0.2292, 0.3753, 0.474], ["O", 0.8614, 0.6853, 0.8035], ["O", 0.9993, 0.5421, 0.3115], ["Sr", 0.0247, 0.1115, 0.2491], ["Sr", 0.0293, 0.698, 0.4396], ["O", 0.2241, 0.7133, 0.7895], ["Sr", 0.4207, 0.3973, 0.8259], ["O", 0.8874, 0.452, 0.02], ["O", 0.9809, 0.8464, 0.3446], ["O", 0.4495, 0.3605, 0.0238], ["Sr", 0.7492, 0.1813, 0.2675], ["Dy", 0.8818, 0.6381, 0.9764], ["O", 0.0434, 0.2912, 0.2852], ["Dy", 0.5375, 0.9669, 0.2801], ["Sr", 0.8524, 0.2078, 0.5297], ["Sr", 0.1295, 0.6069, 0.1872], ["Sr", 0.1455, 0.8772, 0.2551], ["O", 0.605, 0.1038, 0.3679], ["Sr", 0.8988, 0.4099, 0.7161], ["O", 0.2434, 0.3031, 0.8083], ["O", 0.2103, 0.7392, 0.3651], ["Sr", 0.3775, 0.715, 0.2547], ["Sr", 0.1593, 0.8369, 0.9731], ["Sr", 0.8581, 0.9004, 0.2228], ["Sr", 0.9048, 0.4053, 0.2221], ["O", 0.4761, 0.275, 0.6689], ["O", 0.4169, 0.9768, 0.6809], ["O", 0.0103, 0.2982, 0.6097], ["O", 0.5293, 0.0823, 0.1372], ["O", 0.6676, 0.8798, 0.2193], ["O", 0.5266, 0.9136, 0.4586], ["O", 0.8154, 0.9711, 0.8816], ["O", 0.62, 0.3985, 0.8565], ["O", 0.0086, 0.2321, 0.9411], ["O", 0.8691, 0.0697, 0.3881], ["O", 0.5253, 0.6374, 0.1379], ["O", 0.8301, 0.7615, 0.0867], ["O", 0.0531, 0.4808, 0.8176], ["Sr", 0.027, 0.4091, 0.4466], ["Sr", 0.171, 0.412, 0.6714], ["O", 0.3091, 0.2145, 0.1821], ["Sr", 0.3099, 0.9002, 0.4486], ["Sr", 0.5089, 0.1056, 0.5443], ["Sr", 0.0117, 0.9693, 0.4959], ["O", 0.8134, 0.2482, 0.7708], ["Sr", 0.6607, 0.5665, 0.778], ["Sr", 0.4257, 0.743, 0.9732], ["O", 0.8569, 0.0834, 0.1296], ["O", 0.1161, 0.9856, 0.1049], ["O", 0.6685, 0.9229, 0.68], ["O", 0.6819, 0.1515, 0.6085], ["O", 0.0499, 0.6681, 0.0065], ["O", 0.0842, 0.5561, 0.5664], ["O", 0.6967, 0.6257, 0.9614], ["Dy", 0.4006, 0.3566, 0.5283], ["Sr", 0.6988, 0.0057, 0.0401], ["O", 0.3589, 0.4976, 0.6406], ["O", 0.1531, 0.0196, 0.3776], ["Sr", 0.2642, 0.2633, 0.0008], ["O", 0.3712, 0.9105, 0.26], ["Sr", 0.3747, 0.5128, 0.1046], ["O", 0.3629, 0.7542, 0.5773], ["Sr", 0.2009, 0.5862, 0.9279], ["Sr", 0.4699, 0.2297, 0.2909], ["Sr", 0.8057, 0.2582, 0.9675], ["Dy", 0.6584, 0.7428, 0.0965], ["O", 0.5377, 0.7188, 0.7412], ["O", 0.6414, 0.1343, 0.8956], ["O", 0.5939, 0.8505, 0.9804], ["O", 0.8143, 0.339, 0.3823], ["Dy", 0.7512, 0.0706, 0.7535], ["Sr", 0.7045, 0.8049, 0.834], ["O", 0.8914, 0.0433, 0.6472], ["Sr", 0.6834, 0.4457, 0.4487], ["Sr", 0.6266, 0.4652, 0.0407], ["Sr", 0.0471, 0.6588, 0.7215]]}, "run_times": ["r²SCAN and HSE06 on the channel's crystal in our DFT code (4 atoms): 11 s on 16 vCPUs (Intel Xeon).", "melt and quench of the insulator on the channel with PET-MAD, 10 runs (282 atoms): 1,209 to 2,496 s each on 16 vCPUs (AMD EPYC).", "r²SCAN relaxation of the stack in our DFT code, 10 runs (372 atoms): 518 to 2,574 s each on 16 vCPUs (Intel Xeon).", "melt, quench and vibrations of the glass with PET-MAD, on its energy's gradient, 6 runs (105 atoms): 2,840 to 3,550 s each on 4 vCPUs (AMD EPYC).", "r²SCAN relaxation of the glass in our DFT code, 6 runs (105 atoms): 132 to 466 s each on 16 vCPUs (AMD EPYC).", "levels of the glass in our DFT code, once with HSE06 and twice with dielectric-dependent PBE0, 6 runs (105 atoms): 317 to 473 s each on 16 vCPUs (AMD EPYC, Intel Xeon)."]}